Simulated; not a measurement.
{"formula": "MgSbF5", "space_group": "P2_1/c", "property": "electric field gradients and quadrupole couplings", "method": {"name": "r²SCAN", "program": "dft", "known_error": "In our tests on 74 crystals, 83 quadrupole couplings of various elements lay typically 10% from the measured ones, and within 25% four times in five, though small ones can be far off."}, "notes": ["The gradients are for atoms at rest. Vzz is the tensor's principal value of largest size. A coupling is the size of eQVzz/h, for the isotope's tabulated quadrupole moment Q (Stone, IAEA, INDC(NDS)-0833, 2021). A site's number counts its element's sites in the structure's order.", "Spin–orbit coupling is left out, which can move the gradients at and beside Sb. In our tests it moved some heavy elements' by next to nothing, and Bi's in Bi₂Se₃ by over half.", "The remaining notes are on the crystal's structure and ground state.", "The gap of a halide in r²SCAN is typically 25 to 35% too narrow, by our tests."], "caution": "The crystal's structure or ground state is in some doubt; see the notes after the results.", "values": {"sites": {"Mg": {"Vzz_1e21_V_per_m2": 1.17, "asymmetry": 0.42, "isotope": "25Mg", "quadrupole_coupling_size_MHz": 5.64, "highest_NQR_line_MHz": 1.64}, "Sb": {"Vzz_1e21_V_per_m2": -23.5, "asymmetry": 0.07, "Vzz_axis": "at 29° to its shortest bond (to F)", "isotope": "121Sb", "quadrupole_coupling_size_MHz": 308, "highest_NQR_line_MHz": 92.4}, "F1": {"Vzz_1e21_V_per_m2": -5.05, "asymmetry": 0.68}, "F2": {"Vzz_1e21_V_per_m2": 13.0, "asymmetry": 0.17}, "F3": {"Vzz_1e21_V_per_m2": 10.3, "asymmetry": 0.16}, "F4": {"Vzz_1e21_V_per_m2": 11.0, "asymmetry": 0.15}, "F5": {"Vzz_1e21_V_per_m2": 7.69, "asymmetry": 0.5}}}, "structure": {"cell": {"a": 5.575, "b": 9.967, "c": 8.055, "beta": 121}, "sites": [["Mg", "4e", 0.0299, 0.0255, 0.3115], ["Sb", "4e", 0.4465, 0.723, 0.6707], ["F", "4e", 0.1354, 0.6031, 0.0347], ["F", "4e", 0.1929, 0.6748, 0.391], ["F", "4e", 0.2099, 0.5657, 0.6888], ["F", "4e", 0.3116, 0.0803, 0.8456], ["F", "4e", 0.3418, 0.1532, 0.4399]], "relaxed_in": "r²SCAN", "starting_structure": "a calculated one from the Materials Project"}, "ground_state": {"method": "r²SCAN", "program": "dft", "energy_above_hull_meV_per_atom": 39, "magnetic_order": "none"}, "notes_on_the_results": {"notes": ["Among the atoms of Sb, Vzz lies along 2 different directions.", "By Löwdin's projections, Sb's p orbital along the axis of Vzz holds 0.59 electrons, and the two across it 0.42 each on average. These counts move charge from anions to cations, so they compare only between sites with like neighbours, and to about 0.03 electron. In our tests an imbalance of under 0.2 electron followed the gradient poorly.", "The remaining notes are on the crystal's structure and ground state.", "Learned potentials relaxed some other structures of this formula and put them higher, and DFT didn't calculate them, so one may still be lower."]}, "run_times": {"this_property": ["r²SCAN single point with electric field gradients (28 atoms, 120 k-points): 12 s on 16 vCPUs (AMD EPYC).", "r²SCAN single point (28 atoms, 120 k-points): 20 s on 16 vCPUs (AMD EPYC).", "Together these used 8.5 vCPU-minutes."]}}